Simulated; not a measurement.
{"molecule": "AlOI", "what": "The cross section and rate for the ionisation of iodooxoaluminium by electrons, with its polarisability, in the gas", "formula": "AlIO", "about": "Each species is calculated as one molecule in vacuum, in its lowest form found. Molecules are chosen to fill series, and some have never been made.", "series": ["The ions of MOI, in the gas", "The ions of Al(O)X, in the gas"], "method": {"structure": "The lowest form found of the neutral, a singlet, from starts that the learned potential OrbMol-v2 proposed. It was relaxed in ωB97X-D3(BJ), in PySCF.", "cross_section": "The binary-encounter-Bethe (BEB) model of Kim and Rudd (Phys. Rev. A 50, 3954), a formula with no fitted constant, on the binding and kinetic energies of Hartree–Fock orbitals from PySCF 2.15.1. Those are in def2-TZVP. The level with the largest share (96%) of the orbital that ωB97X-D3(BJ)'s ion lacks is moved to ωB97M-V's vertical ionisation energy, as is any that lies above that, and the others keep Hartree–Fock's energies, which are often too deep. The rates depend strongly on those levels, so they're rougher than the peak. It's the total over all the ions that a collision gives, but leaves out excitation followed by autoionisation. Orbitals of like energies are listed together. Atoms beyond Ne have that basis uncontracted, and SBKJC core potentials, after Huo and Kim (Chem. Phys. Lett. 319, 576). Ionisation from those cores is left out.", "on_G₀W₀'s_levels": "The same sum, on ωB97X-D3(BJ)'s orbitals in that basis, with their binding energies from PySCF's G₀W₀ (density-fitted, by analytic continuation), and with no level moved. Each estimates a band of the photoelectron spectrum, without spin–orbit coupling, though beyond about 20 eV a real band often breaks up into satellites. Levels that DFT puts deeper than 40 eV only keep DFT's energies, and are marked so. A level's make-up is Löwdin's, in the free atoms' orbitals.", "dipole_and_polarisability": "ωB97M-V without its VV10 term, in PySCF, with all electrons in x2c-TZVPPall and diffuse functions. The polarisability is the electronic part alone, from the dipole in small static fields."}, "checks_against_measurements": ["On 13 measured peak cross sections of main-group molecules (etchants, CO2 and halides of Si, Ga, Ge and Sn), BEB on Hartree–Fock's levels is off by a mean of 1.54 Å² (20.6%), and it misses the limits that were set beforehand (20% in values, 50% in their differences, and 85% of those with the right sign). Its mean signed error is -9.8%, and its largest is 3.71 Å². Its differences between related molecules are 38% off, and 10 of the 11 that are clearly not zero have the right sign. On those 13, BEB on G₀W₀'s levels is off by 22.7%, and misses the limits too. On 7 more (alcohols, oxides of nitrogen and C2H2), which are too few to judge, the two are off by 12.5% and 20.6%, or 16.1% and 19.5% with a rough value for SiMe4.", "The rates, and the cross sections away from the peak, aren't checked.", "On 240 measured photoelectron bands up to 20 eV, of 50 small closed-shell molecules with no metal (matched in order), G₀W₀ is off by a mean of 0.24 eV (1.6%) and at most 1.0 eV, which passes the limit of 3% that was set beforehand. On 58 measured first bands of closed shells, many with heavy atoms, G₀W₀ is off by a mean of 0.15 eV (1.3%) and at most 0.5 eV, which passes the limit of 3% that was set beforehand. Radicals' aren't checked.", "On 16 measured polarisabilities (of hydrides, halides, three metallocenes and OsO4), ωB97M-V is off by a mean of 0.31 Å³ (3.6%), which passes the limit of 6% that was set beforehand, as do its trends. It had no case like this one, so this counts as unchecked."], "vertical_ionisation_energy_eV": {"ωB97M-V": 9.73, "PBE0-D3(BJ)": 9.65, "r²SCAN-D4": 9.72, "B2GP-PLYP-D3(BJ)": 9.86, "CCSD(T)": 9.89}, "Hartree–Fock_orbitals_[binding_eV,kinetic_eV,electrons]": [[11.0, 48.1, 4, "moved to the ionisation energy"], [11.9, 14.7, 4], [12.2, 48.4, 2], [14.6, 17.7, 2], [25.8, 10.0, 2], [31.7, 74.6, 2], [557.1, 794.7, 2]], "BEB_cross_section_Å²": {"10 eV": 0.0554, "12 eV": 0.518, "15 eV": 2.1, "20 eV": 4.5, "30 eV": 7.26, "50 eV": 9.16, "70 eV": 9.35, "100 eV": 8.83, "200 eV": 6.75, "500 eV": 3.85, "1000 eV": 2.3}, "its_peak": {"eV": 64, "Å²": 9.37}, "BEB_rate_coefficient_for_Maxwellian_electrons_m³_per_s": {"kT = 2 eV": {"value": 3.3e-16, "with_the_methods'_highest_and_lowest_ionisation_energies": [3.1e-16, 3.5e-16]}, "kT = 3 eV": {"value": 2.6e-15, "with_the_methods'_highest_and_lowest_ionisation_energies": [2.5e-15, 2.7e-15]}, "kT = 5 eV": {"value": 1.6e-14, "with_the_methods'_highest_and_lowest_ionisation_energies": [1.6e-14, 1.6e-14]}, "kT = 10 eV": {"value": 7.5e-14, "with_the_methods'_highest_and_lowest_ionisation_energies": [7.4e-14, 7.6e-14]}}, "on_G₀W₀'s_levels": {"G₀W₀_levels_[binding_eV,kinetic_eV,electrons,make-up]": [[10.0, 50.5, 4, "84% O 2p"], [11.0, 51.8, 2, "77% O 2p"], [11.6, 13.4, 4, "89% I 5p"], [14.0, 15.3, 2, "62% I 5p"], [22.6, 10.4, 2, "83% I 5s"], [26.5, 75.7, 2, "82% O 2s"], [521.0, 794.0, 2, "100% O 1s", "DFT's"]], "BEB_cross_section_Å²": {"12 eV": 0.572, "15 eV": 2.29, "20 eV": 4.79, "30 eV": 7.72, "50 eV": 9.68, "70 eV": 9.82, "100 eV": 9.25, "200 eV": 7.04, "500 eV": 4.01, "1000 eV": 2.4}, "its_peak": {"eV": 63, "Å²": 9.86}, "BEB_rate_coefficient_for_Maxwellian_electrons_m³_per_s": {"kT = 2 eV": 3.4e-16, "kT = 3 eV": 2.8e-15, "kT = 5 eV": 1.7e-14, "kT = 10 eV": 8e-14}, "agreement": "Its first level, at 10.04 eV, is 3% above ωB97M-V's vertical ionisation energy without its spin–orbit shift. Its peak is 5% above that on Hartree–Fock's levels, and its rate at kT = 3 eV is 5% above theirs."}, "in_ωB97M-V": {"dipole_moment_D": 5.14, "mean_polarisability_Å³": 9.58}, "atoms_in_ωB97X-D3(BJ)_Å": "Al 0.000 0.000 0.000; O -1.307 0.423 0.805; I 1.969 -0.641 -1.211", "run_times": ["ωB97X-D3(BJ) relaxations of a neutral species, with its vibrations, and its single points in four functionals and with spin–orbit coupling, and its ions at that structure, its Hartree–Fock orbitals and its dipole in small fields, in PySCF (3 atoms): 105 s on 4 vCPUs (AMD EPYC).", "ωB97X-D3(BJ) single points of a neutral and its cation, with the neutral's Hartree–Fock orbitals and G0W0 levels, in PySCF (3 atoms): 29 s on 4 vCPUs (Intel Xeon)."]}